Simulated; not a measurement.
{"formula": "Rb3Sc3US8", "space_group": "R-3m", "property": "effective masses", "method": {"name": "r²SCAN+rVV10 without spin–orbit coupling or phonons, as the bare bands' conductivity masses, averaged over each edge's carriers at 300 K", "program": "The DFT code and BoltzTraP2 26.3.1"}, "notes": ["A carrier's mass is the harmonic mean over directions.", "The distance to the next band is the least at one k-point, among the states within 0.1 eV of the edge.", "The masses are averaged over magnetic domains.", "The moments are held in their order, which a real crystal may have lost at 300 K. Another order, even of nearly the same energy, can halve or double a heavy mass.", "Values are capped at 50 mₑ. A heavier mass is only rough, and the interpolation's noise can make it far too light.", "In reality an actinide's 5f bands are much changed by spin–orbit coupling and by correlation, which are left out, so the figures for any edge that is made of them are only a rough guide.", "The remaining notes are on the crystal's structure and ground state.", "A partly filled 5f shell has several states in r²SCAN, and a calculation can end in one that is up to 0.1 eV per atom above the lowest, with another gap and another ranking of the magnetic orders.", "The ground state's moments on uranium are the spins alone, without the orbital moments that spin–orbit coupling brings. The real moments on uranium, and their order, may be quite different, or they may vanish.", "r²SCAN puts the filled 5f levels of uranium too high and the empty ones too low, so the real gap may be much wider than r²SCAN's.", "r²SCAN+rVV10 can choose the wrong magnetic order, or give one to a crystal that really has none."], "caution": "Some of these results are doubtful; see the notes after them.", "values": {"electron_mass_mₑ": 8.6, "electron_masses_by_direction_mₑ": {"in the ab plane": 5.8, "along c": "over 50"}, "electron_density_of_states_mass_mₑ": 7.8, "effective_density_of_conduction_states_at_300_K_per_cm3": 5.5e+20, "distance_to_the_next_conduction_band_of_its_spin_eV": 0.17, "hole_mass_mₑ": 17, "hole_masses_by_direction_mₑ": {"in the ab plane": 11, "along c": "over 50"}, "hole_density_of_states_mass_mₑ": 9.9, "effective_density_of_valence_states_at_300_K_per_cm3": 7.8e+20, "distance_to_the_next_valence_band_of_its_spin_eV": 0.03}, "structure": {"cell": {"a": 7.686, "c": 22.988}, "sites": [["Rb", "9d", 0.5, 0, 0.5], ["Sc", "9e", 0.5, 0, 0], ["U", "3a", 0, 0, 0], ["S", "6c", 0, 0, 0.2726], ["S", "18h", 0.161, 0.839, 0.6046]], "relaxed_in": "r²SCAN+rVV10", "starting_structure": "a calculated one from the Alexandria database"}, "ground_state": {"method": "r²SCAN+rVV10", "program": "dft", "energy_above_hull_meV_per_atom": 4, "magnetic_order": "antiferromagnetic"}, "notes_on_the_results": {"notes": ["Electrons: 5.75 mₑ in the ab plane and 1300 along c, with a harmonic mean of 8.61. Their density-of-states mass, with all bands and valleys, is 7.83 mₑ. At the edge's own wavevector, the next band of its spin lies 0.32 eV higher. Among the states within 0.1 eV of the edge, that vertical distance falls to about 0.17 eV.", "Holes: 11.4 mₑ in the ab plane and 240 along c, with a harmonic mean of 16.7. Their density-of-states mass, with all bands and valleys, is 9.90 mₑ. At the edge's own wavevector, the next band of its spin lies 0.04 eV lower. Among the states within 0.1 eV of the edge, that vertical distance falls to about 0.03 eV.", "HSE06 puts a band edge in another valley, so the masses may differ from these.", "The gap of these bands, 0.82 eV, is well under HSE06's, 2.38, so their edges may be other states than the real ones, or have other shapes.", "The magnetic cell is twice as large as the crystal's primitive cell. That folds the bands, so the next band can be the same one, brought from another wavevector.", "The remaining notes are on the crystal's structure and ground state.", "A distortion to a lower symmetry strains the crystal by up to 0.3%, which is averaged out in the structure that is given."], "on_the_method": {"known_error": "We have no test on magnets or on bands as narrow as its electrons' and holes', whose masses depend strongly on the functional, and whose real carriers often hop as small polarons."}}, "run_times": {"this_property": ["r²SCAN+rVV10 single point with band energies, 5 runs (30 atoms, 75 k-points, spin-polarised): from 94 s (bands at 42 k-points) to 7.7 min (bands at 320 k-points) on 16 vCPUs, summing to 23 min.", "BoltzTraP2, band interpolation and Boltzmann transport (30 atoms, 16 bands, 302 irreducible k-points): 7 s on 4 vCPUs (AMD EPYC).", "Together these used 6.2 vCPU-hours."]}}